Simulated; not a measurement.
{"formula": "Mg2Pd2AgZn5", "space_group": "P4/mbm", "property": "plasma frequency and Fermi velocity", "method": {"name": "r²SCAN", "program": "The DFT code and BoltzTraP2 26.3.1", "known_error": "In our tests on 28 metals, its plasma frequencies missed the measured ones by 13% in the median and were mostly too high, most of all in the magnets Fe and FeSn, at 1.7 and 2.6 times the measured."}, "notes": ["BoltzTraP2 interpolated the bands from 2904 irreducible k-points. The sums over the Fermi surface are at 300 K, without spin–orbit coupling. The plasma frequency is Drude's, unscreened. All electrons are taken to have one mean free path λ, which isn't calculated. Correlations that make electrons heavier are left out."], "values": {"plasma_frequency_eV": 5.71, "rms_fermi_velocity_1e5_m_per_s": 8.26, "resistivity_times_mean_free_path_1e-16_ohm_m2": 13.5, "lowest_plasma_frequency_eV": 5.45, "highest_plasma_frequency_eV": 6.21, "resistivity_times_mean_free_path_along_best_axis_1e-16_ohm_m2": 11.8, "resistivity_times_mean_free_path_along_worst_axis_1e-16_ohm_m2": 14.4}, "structure": {"cell": {"a": 8.808, "c": 4.129}, "sites": [["Mg", "4g", 0.1728, 0.6728, 0], ["Pd", "4g", 0.3782, 0.8782, 0], ["Ag", "2a", 0, 0, 0], ["Zn", "2c", 0, 0.5, 0.5], ["Zn", "8j", 0.076, 0.2008, 0.5]], "relaxed_in": "r²SCAN", "starting_structure": "a calculated one from the Alexandria database"}, "ground_state": {"method": "r²SCAN", "program": "dft", "energy_above_hull_meV_per_atom": 70, "magnetic_order": "none"}, "notes_on_the_results": {"notes": ["The plasma frequency is 5.45 eV in the ab plane and 6.21 along c, with a root mean square of 5.71. On their own k-mesh, these sums have 0.29 states per eV and atom at the Fermi level.", "The resistivity times λ is 14.4 × 10⁻¹⁶ Ω m² in the ab plane and 11.8 along c, with a harmonic mean of 13.5."]}, "run_times": {"this_property": ["r²SCAN single point with band energies, 15 runs (20 atoms, 160 k-points): from 18 s (bands at 36 k-points) to 87 s (bands at 558 k-points) on 16 vCPUs, summing to 14 min.", "BoltzTraP2, band interpolation and Boltzmann transport, 6 runs (20 atoms, 13 bands): from 10 s (36 irreducible k-points) to 80 s (2,904 irreducible k-points) on 4 vCPUs (AMD EPYC), summing to 2.5 min.", "Together these used 3.9 vCPU-hours."]}}